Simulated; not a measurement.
{"material": "amorphous Zr₇₆Al₁₈Si₆ oxide", "family": "amorphous high-κ oxides", "design": {"base": "Zr", "second": "Si", "second_percent": 6, "third": "Al", "third_percent": 18, "fourth": null, "fourth_percent": 0, "nitrogen": 0}, "nominal_atomic_percent": {"Al": 6.19, "O": 65.64, "Si": 2.06, "Zr": 26.12}, "method": "One cell of this glass, which learned potentials quenched from the melt and DFT then relaxed. One cell's values scatter about the glass's. Springs kept the hot anions from pairing. So fast a quench leaves more disorder than a real glass has, and the composition may really crystallise or unmix. VASP then calculated the cells in r²SCAN+rVV10 at one k-point, without spin. A cell counts as relaxed if no force is over 0.15 eV/Å. A learned potential proposes how the ions follow a strain or a field, and directions in which it slides are pinned. That can leave one cell's modulus a fifth too high. The moduli are Voigt's averages, an upper bound. Neighbours are counted within 1.32 times the cation's usual distance to its three nearest anions, and their means are over the cations. The mean bond length averages each kind of bond's median. The formation energy is from the elements' crystals and molecules, whose runs had their own cutoff and k-meshes, with no correction. The electrons' responses are plain r²SCAN's. The spectrum is of independent electrons on a finer mesh, with the empty bands raised by HSE06's shift. Tauc's line is fitted where α is 30,000 to 200,000 per cm, and no gap is given where it ends well below the cells' lowest transitions. The index is at 633 nm, from ε∞ in a finite field, with that spectrum's dispersion.", "check_against_measurements": {"summary": "Against measurements on dense films and bulk glasses of oxides and oxynitrides, this method's mean error, and its root-mean-square error in a change, were: density 1% low and 5% (45 cases); Young's modulus 18% low and 21% (29 cases); index 1% high and 3% (34 cases); dielectric constant κ 3% low and 37% (76 cases); Tauc gap 13% low and 23% (31 cases, and 1 with no value). Over amorphous materials of all sorts, they were 1% high and 2% for 50 bond lengths, and 1% high and 13% for 53 coordination numbers. No formation energy or thermal conductivity was compared.", "properties": {"density": {"bar": "met", "least_change_taken_as_resolved": "12%"}, "Young's modulus": {"bar": "missed, with an error in a change of 21% (23% among films), against a bar of 11% and 64% for predicting no change", "least_change_taken_as_resolved": "26%"}, "refractive index": {"bar": "missed, with an error in a change of 4.1% among films, against a bar of 3.5% and 19% for predicting no change", "least_change_taken_as_resolved": "7%"}, "dielectric constant κ": {"bar": "missed, with an error in a change of 37% (45% among films), against a bar of 15% and 90% for predicting no change", "least_change_taken_as_resolved": "57%"}, "Tauc gap": {"bar": "missed, with an error in a change of 23%, against a bar of 9% and 39% for predicting no change", "least_change_taken_as_resolved": "26%"}, "mean bond length": {"bar": "missed, with an error in a change of 2.7% among films, against a bar of 2% and 22% for predicting no change", "least_change_taken_as_resolved": "4%"}, "mean coordination number": {"bar": "missed, with an error in a change of 13% (15% among films), against a bar of 10% and 69% for predicting no change", "least_change_taken_as_resolved": "17%"}}}, "known_limit": "In the comparison with measurements, five of nine films with much La or Zr had a calculated κ of 1.6 to 1.8 times the measured one, though two of LaLuO₃ had a third too little. So a rise in κ that comes from adding either may not be real.", "atoms_in_the_cell": {"Al": 6, "O": 65, "Si": 2, "Zr": 26}, "density_g_per_cm3": 5.177, "youngs_modulus_gpa": 147.844, "mean_coordination": 6.265, "mean_bond_length_angstrom": 2.075, "formation_energy_ev_per_atom": -3.549, "bulk_modulus_gpa": 136.378, "shear_modulus_gpa": 56.03, "failures": [], "structure_from_the_learned_potential": {"cubic_cell_side_angstrom": 10.567, "positions_angstrom": {"Al": [[3.979, 9.449, 0.207], [1.153, 1.973, 6.438], [8.726, 4.503, 6.717], [7.725, 5.155, 4.186], [10.133, 0.762, 3.624], [4.673, 8.424, 8.307]], "O": [[0.733, 7.707, 3.176], [1.639, 9.451, 7.133], [4.493, 4.495, 0.711], [3.113, 1.07, 4.389], [10.304, 5.826, 0.639], [10.45, 2.428, 2.422], [7.854, 0.455, 6.111], [10.365, 4.516, 5.979], [8.636, 4.145, 2.905], [6.37, 5.719, 9.794], [8.519, 0.885, 2.815], [0.649, 8.381, 9.992], [7.682, 10.14, 0.54], [2.21, 3.208, 5.553], [3.416, 4.571, 8.305], [9.131, 6.275, 4.132], [7.92, 4.308, 0.485], [4.736, 2.959, 5.646], [5.505, 6.864, 7.68], [7.281, 6.844, 2.226], [2.379, 6.053, 0.452], [4.874, 9.376, 2.51], [6.338, 9.234, 8.242], [5.22, 0.206, 0.319], [9.894, 9.722, 4.563], [7.216, 9.026, 3.609], [4.274, 9.473, 6.753], [1.131, 6.808, 6.222], [2.793, 1.228, 7.143], [5.653, 2.542, 9.614], [0.08, 0.487, 10.292], [3.212, 2.138, 9.728], [9.694, 8.318, 7.918], [7.536, 5.822, 6.164], [8.098, 7.712, 9.786], [9.526, 8.206, 1.42], [0.907, 0.152, 2.592], [0.898, 3.106, 7.929], [8.035, 2.025, 10.005], [5.771, 1.225, 7.51], [4.774, 7.948, 10.215], [2.023, 3.509, 1.04], [7.975, 3.625, 5.199], [2.594, 8.97, 1.22], [0.026, 0.84, 7.199], [3.15, 7.314, 8.411], [6.407, 2.081, 1.784], [8.415, 2.926, 7.623], [5.466, 7.725, 5.159], [3.799, 3.292, 3.209], [8.588, 5.365, 8.351], [10.315, 3.004, 10.487], [0.891, 5.737, 8.544], [3.348, 5.635, 5.659], [5.983, 0.712, 4.51], [5.938, 4.023, 7.451], [2.847, 8.82, 4.539], [5.985, 5.432, 4.075], [8.626, 0.021, 8.615], [3.518, 9.886, 9.025], [3.121, 1.053, 1.572], [1.403, 5.061, 3.45], [3.672, 6.675, 2.946], [7.861, 8.467, 6.186], [0.081, 1.956, 4.881]], "Si": [[3.497, 2.6, 4.651], [3.008, 10.218, 7.475]], "Zr": [[8.212, 6.286, 0.588], [1.086, 7.557, 1.196], [8.488, 2.626, 1.507], [1.198, 7.751, 8.108], [6.652, 0.461, 9.378], [9.821, 1.832, 8.806], [6.195, 9.625, 5.778], [9.112, 8.094, 3.44], [0.936, 4.604, 10.184], [9.425, 9.861, 6.57], [1.2, 1.579, 1.05], [7.633, 7.223, 7.816], [1.734, 4.894, 6.88], [6.73, 2.136, 5.904], [10.386, 3.91, 4.013], [6.609, 0.084, 2.319], [4.365, 5.989, 9.692], [4.211, 2.638, 8.067], [9.354, 9.317, 10.098], [4.463, 2.367, 0.758], [5.6, 7.494, 3.229], [7.225, 3.892, 9.158], [2.166, 7.031, 4.501], [2.855, 10.124, 3.087], [3.1, 4.873, 2.2], [5.347, 5.551, 6.058]]}}, "structure_relaxed_by_dft": {"cubic_cell_side_angstrom": 10.52, "positions_angstrom": {"Al": [[4.071, 9.334, 0.429], [1.164, 1.977, 6.362], [8.657, 4.515, 6.565], [7.634, 5.13, 3.698], [10.126, 0.787, 3.586], [4.581, 8.426, 8.39]], "O": [[0.754, 7.625, 3.197], [1.521, 9.438, 7.174], [4.56, 4.466, 0.651], [3.183, 1.111, 4.439], [10.363, 5.748, 0.567], [10.43, 2.358, 2.33], [7.827, 0.411, 6.053], [10.319, 4.466, 5.909], [8.702, 4.144, 2.628], [6.501, 5.847, 9.664], [8.461, 0.971, 2.922], [0.66, 8.372, 9.992], [7.793, 10.3, 0.583], [2.36, 3.209, 5.655], [2.945, 4.454, 8.59], [9.06, 6.146, 4.175], [7.771, 4.214, 0.409], [4.916, 3.058, 5.579], [5.438, 6.982, 7.65], [7.303, 6.461, 2.265], [2.431, 6.004, 0.429], [4.84, 9.273, 2.364], [6.251, 9.272, 8.26], [5.272, 0.183, 0.336], [9.867, 9.691, 4.551], [7.278, 8.85, 3.325], [4.167, 9.424, 6.812], [1.079, 6.827, 6.175], [2.722, 1.215, 7.185], [5.588, 2.452, 9.558], [0.117, 0.526, 10.152], [3.104, 2.052, 9.791], [9.607, 8.208, 7.919], [7.351, 5.738, 6.359], [8.086, 7.725, 9.867], [9.509, 8.125, 1.465], [0.938, 0.13, 2.567], [0.805, 3.086, 7.857], [8.008, 2.083, 9.806], [5.741, 1.275, 7.378], [4.757, 7.859, 10.203], [2.063, 3.474, 1.098], [7.949, 3.707, 4.943], [2.564, 8.917, 1.281], [10.464, 0.889, 7.043], [3.098, 7.213, 8.398], [6.41, 2.093, 1.768], [8.137, 2.953, 7.378], [5.42, 7.757, 5.083], [3.875, 3.305, 3.195], [8.621, 5.271, 8.336], [10.324, 3.002, 10.381], [0.711, 5.739, 8.462], [3.313, 5.636, 5.729], [5.955, 0.569, 4.437], [5.338, 4.362, 7.86], [2.809, 8.831, 4.607], [5.918, 5.443, 4.048], [8.594, 10.517, 8.552], [3.447, 9.813, 9.092], [3.199, 1.036, 1.644], [1.449, 5.019, 3.451], [3.672, 6.676, 2.938], [7.747, 8.408, 6.231], [0.199, 2.011, 4.78]], "Si": [[3.608, 2.644, 4.667], [2.907, 10.164, 7.553]], "Zr": [[8.319, 6.143, 0.558], [1.106, 7.467, 1.193], [8.518, 2.535, 1.355], [1.138, 7.696, 8.124], [6.619, 0.51, 9.298], [9.769, 1.847, 8.7], [6.094, 9.598, 5.956], [9.188, 8.003, 3.482], [1.129, 4.493, 9.99], [9.383, 9.752, 6.574], [1.3, 1.549, 0.978], [7.579, 7.146, 7.942], [1.634, 4.905, 6.839], [6.814, 2.089, 5.711], [10.317, 3.928, 3.904], [6.62, 0.075, 2.352], [4.392, 5.886, 9.513], [4.059, 2.63, 8.14], [9.333, 9.318, 10.119], [4.527, 2.35, 0.84], [5.646, 7.438, 3.159], [7.101, 3.944, 9.031], [2.207, 7.016, 4.513], [2.852, 10.105, 3.132], [3.137, 4.874, 2.157], [5.323, 5.667, 6.02]]}}, "run_times": ["melt and quench on the learned potential PET-MAD-S 1.6 (with VASP's single points, to correct its pressure), 6 runs (99 atoms): 3,775 to 8,749 s each on 4 vCPUs (AMD EPYC, Intel Xeon).", "r²SCAN+rVV10 relaxation in VASP, 6 runs (99 atoms): 194 to 811 s each on 16 vCPUs (AMD EPYC, Intel Xeon).", "r²SCAN response to a field in VASP, 4 runs (99 atoms): 1,444 to 2,459 s each on 16 vCPUs (AMD EPYC, Intel Xeon).", "r²SCAN+rVV10 force constants in VASP, 4 runs (99 atoms): 615 to 932 s each on 16 vCPUs (AMD EPYC, Intel Xeon).", "r²SCAN+rVV10 elastic constants in VASP, 4 runs (99 atoms): 598 to 1,149 s each on 16 vCPUs (AMD EPYC, Intel Xeon).", "HSE06 levels in VASP, 4 runs (99 atoms): 165 to 228 s each on 16 vCPUs (AMD EPYC, Intel Xeon).", "r²SCAN optical spectrum in VASP, 4 runs (99 atoms): 600 to 857 s each on 16 vCPUs (AMD EPYC, Intel Xeon).", "r²SCAN+rVV10 elastic constants in VASP, with no result, 2 runs: 830 to 972 s each on 16 vCPUs (AMD EPYC)."]}